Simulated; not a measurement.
{"formula": "BaMg2", "space_group": "P6_3/mmc", "property": "phonon-limited electrical resistivity", "method": {"name": "Harmonic phonons and their coupling to the electrons by linear response in r²SCAN, without spin–orbit coupling, and then the Boltzmann equation, whose result our own script scales to the converged plasma energy", "program": "dft", "known_error": "In our tests it gave 0.35 to 1.6 times the measured resistivities of 37 compounds, and typically 0.85 times."}, "notes": ["The mesh of phonons stands for a supercell 13 Å wide. The electrons' smearing of 0.4 eV, with which the phonons were calculated, can hide a weak charge-density wave. For the sums over the Fermi surface, the phonons and their coupling were interpolated onto a much denser mesh.", "The resistivity that is given without an axis is the inverse of the conductivity's mean over directions, the mean free path is a mean too, and the plasma energy a root mean square.", "In our tests on 20 superconductors, λ in r²SCAN was typically 1.5 times the value inferred from experiment."], "caution": "Some of these results are doubtful; see the notes after them.", "values": {"resistivity_300K_microohm_cm": 56, "resistivity_by_axis_300K_microohm_cm": {"a": 43, "c": 130}, "resistivity_rise_300K_percent_per_K": 0.35, "resistivity_77K_microohm_cm": 11, "resistivity_of_8nm_wire_along_best_of_three_axes_300K_microohm_cm": null, "current_weighted_mean_free_path_300K_nm": 4.7, "drude_lifetime_300K_fs": 9.6, "electronic_thermal_conductivity_by_wiedemann_franz_300K_W_per_m_K": 13, "plasma_energy_eV": 3.0, "plasma_energy_by_axis_eV": {"a": 3.5, "c": 1.9}, "root_mean_square_fermi_speed_1e6_m_per_s": 0.41, "states_of_both_spins_at_fermi_level_per_eV_per_atom": 0.72, "electron_phonon_coupling_lambda": 0.41, "transport_electron_phonon_coupling": 0.42, "phonon_energy_below_which_half_of_the_transport_coupling_lies_meV": 8.5, "phonon_energy_below_which_half_of_the_resistivity_at_77K_lies_meV": 7.5}, "structure": {"cell": {"a": 6.679, "c": 10.549}, "sites": [["Ba", "4f", "1/3", "2/3", 0.0557], ["Mg", "2a", 0, 0, 0], ["Mg", "6h", 0.8402, 0.6804, 0.25]], "relaxed_in": "r²SCAN", "starting_structure": "a measured one from the Crystallography Open Database"}, "ground_state": {"method": "r²SCAN", "program": "dft", "energy_above_hull_meV_per_atom": 0, "magnetic_order": "none"}, "notes_on_the_results": {"notes": ["The density of states is averaged over much less than 0.1 eV, and a mean over that range differs from it.", "In μΩ cm, the resistivity is 1207 times the transport coupling, λ_tr, over the square of the plasma energy in eV, times 0.98 for how fully 300 K excites the phonons, and times 1.02 for the rest: the current favours the states that scatter least, and the bands change within kT of the Fermi level. The rise with temperature and the value at 77 K are by Ziman's formula, which at 77 K lay 10 to 80% above the full Boltzmann equation in our tests.", "A square wire 8 nm wide along a, the best of three directions at right angles, would have 60.8 μΩ cm, if its walls scatter every electron diffusely. That isn't converged, so it isn't among the values.", "The mean free path isn't scaled to the converged plasma energy, and its convergence with the mesh for the Fermi surface wasn't checked. With an eighth of the points on the mesh for the Fermi surface, the resistivity comes out 2% higher, and changes by up to 11% along single directions, and the wire's differs by 26%. That is usually mostly the coarser mesh's own error, and no error bar. The full mesh's density of states is within 3% of the converged one. The phonons' own mesh wasn't refined.", "The remaining notes are on the crystal's structure and ground state.", "Learned potentials relaxed some other structures of this formula and put them higher, and DFT didn't calculate them, so one may still be lower."]}, "run_times": {"this_property": ["r²SCAN single point, 2 runs (12 atoms): 8 s (48 k-points) and 22 s (320 k-points) on 4 vCPUs (AMD EPYC).", "r²SCAN relaxation (12 atoms, 144 k-points, 2 steps): 8 s on 16 vCPUs (AMD EPYC).", "r²SCAN DFPT electron–phonon coupling with its ground state, Boltzmann resistivity and Eliashberg equations (12 atoms, 4×4×4 k-mesh, 2×2×2 q-mesh, 12×12×12 fine k- and q-mesh): 75 min on 60 vCPUs (Intel Xeon).", "Together these used 75 vCPU-hours."]}}